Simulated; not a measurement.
{"formula": "BaPb3Te4", "space_group": "Cmmm", "property": "Bader charges", "method": {"name": "r²SCAN+rVV10, with Bader's analysis of the density", "program": "our DFT code", "known_error": "In our tests on over 100 crystals, our DFT code's and VASP's mean charges of an element differed by 0.01 e in the median, and by about 0.3 e at most, in perchlorates, where our DFT code's match a calculation with all the electrons."}, "notes": ["Sites are numbered by element in the order of the structure's list, and are given only where an element's atoms differ by 0.05 e or more.", "A Bader charge is not an oxidation state: in a salt it's usually smaller, and in an alloy it also counts how the atoms share the space.", "Our own script averages the atoms' charges, and gives any maximum of the density on a bond between two like atoms of a non-metal or metalloid to those atoms.", "The values leave out spin–orbit coupling.", "The remaining notes are on the crystal's structure and ground state.", "The ground state's two gaps alone don't show whether spin–orbit coupling has inverted the bands.", "Without spin–orbit coupling, the gap in r²SCAN+rVV10 of a compound of Pb, Bi or Po can be far wider than the real one, as it is in PbTe and Bi₂Te₃.", "With spin–orbit coupling a gap in r²SCAN+rVV10 is usually too narrow, unless the bands are inverted, so it needn't be nearer the real one than the gap without."], "values": {"mean_charges_e": {"Ba": 1.37, "Pb": 0.79, "Te": -0.94}, "charges_of_unlike_sites_e": {"Te1": -0.98, "Te2": -0.89}, "mean_basin_volumes_Å3": {"Ba": 28.3, "Pb": 28.5, "Te": 44.5}}, "structure": {"cell": {"a": 9.391, "b": 13.263, "c": 4.683}, "sites": [["Ba", "2a", 0, 0, 0], ["Pb", "2b", 0.5, 0, 0], ["Pb", "4f", 0.25, 0.25, 0.5], ["Te", "4h", 0.2627, 0, 0.5], ["Te", "4i", 0, 0.2566, 0]], "relaxed_in": "r²SCAN+rVV10", "starting_structure": "a calculated one, made by putting other elements into a structure from the Materials Project or the Crystallography Open Database and relaxing it with the learned potential PET-OMat"}, "ground_state": {"method": "r²SCAN+rVV10", "program": "our DFT code", "energy_above_hull_meV_per_atom": 29, "magnetic_order": "none"}, "run_times": {"this_property": ["Our DFT code, r²SCAN+rVV10 single point with Bader charges (8 atoms, 120 k-points): 33 s on 4 vCPUs (Intel Xeon)."]}}